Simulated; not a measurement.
{"formula": "UNiGa5", "space_group": "P4/mmm", "property": "altermagnetism and spin splitting", "method": {"name": "r²SCAN", "program": "dft", "known_error": "Its classing of a given order agreed with a second analysis for all 137 antiferromagnets in our tests, so it is as sure as the calculated order and structure."}, "notes": ["These values belong to the calculated collinear order, which may well not be the real one, and another order would have others.", "In the calculated order, spins are opposed in all of the U–U pairs at 4.22 Å and in none at 5.97 Å. The real crystal's pattern can be another.", "The values leave out spin–orbit coupling.", "The remaining notes are on the crystal's structure and ground state.", "A partly filled 5f shell has several states in r²SCAN, and a calculation can end in one that is up to 0.1 eV per atom above the lowest, with another gap and another ranking of the magnetic orders. In our tests, r²SCAN's volumes for metals with moments on uranium ran from 4% too small to 7% too large.", "The moments on uranium are the spins alone, without the orbital moment, which opposes the spin and is usually as large or larger. The real moments on uranium, and their order, may be quite different, and in many such metals they vanish.", "DFT can miss strong correlation in the 5f bands of uranium, so the real states at the Fermi level may be quite different.", "r²SCAN can give a metal moments that are too large, or that the real one lacks, and can choose the wrong order."], "values": {"is_altermagnet": false, "largest_spin_moment_within_a_sphere_μB": 2.15}, "structure": {"cell": {"a": 4.218, "c": 6.796}, "sites": [["U", "1a", 0, 0, 0], ["Ni", "1b", 0, 0, 0.5], ["Ga", "1c", 0.5, 0.5, 0], ["Ga", "4i", 0, 0.5, 0.3085]], "relaxed_in": "r²SCAN", "starting_structure": "a measured one from the Crystallography Open Database"}, "ground_state": {"method": "r²SCAN", "program": "dft", "energy_above_hull_meV_per_atom": 0, "magnetic_order": "antiferromagnetic"}, "notes_on_the_results": {"notes": ["It isn't an altermagnet, since a translation takes one spin's atoms to the other's, which makes the two spins' bands the same at every k-point. None of the orders that were searched is one."]}}